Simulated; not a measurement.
{"formula": "Ti8IrSn2", "space_group": "Immm", "property": "relaxed structure and formation energy", "method": {"name": "r²SCAN", "program": "dft", "known_error": "On alloys and other crystals with few anions or none in our tests, it missed measured formation enthalpies by 0.05 eV per atom and volumes by 1.5% on average. Its competing phases and elements may have used any of our builds. Put on one zero, their energies agreed within 0.13 meV per atom in nine of ten, but about one magnetic run in fifty ended in another state."}, "notes": ["A learned potential took the relaxation's first steps, and DFT finished it. No distortion of lower symmetry was looked for, except any that an order of spins or orbitals brings, so the crystal may be unstable against one.", "The values with spin–orbit coupling rest on a further run, with no atom moved and the spins started along c. All the others leave it out.", "The hull is built from a list of measured and predicted phases of these elements, in the same method. Most of those were relaxed by a learned potential and then loosely by DFT, which in a few left the potential's cell as it was.", "In our tests the cohesive energies of 22 transition metals missed by 0.4 eV per atom on average, and a compound carries its elements' errors in proportion.", "The states at the Fermi level are averaged over about 0.1 eV.", "A label such as Ti1 counts that element's sites, in the structure's order.", "The formation energy is relative to ω-Ti (lower in r²SCAN than its usual form), fcc Ir and grey Sn.", "Our list of phases has no other structure of this formula, so none was compared.", "r²SCAN puts grey tin, the reference for Sn, about 0.1 eV per atom too far below white tin, the metal (against the real difference in Mehl et al., arXiv:2010.07168). So a metal's formation energy can be about 0.1 eV too high for each Sn atom, as our fit to measured intermetallics also finds, with a wide scatter. That changes its energy above the hull only where elemental Sn is a competing phase.", "r²SCAN can give a metal moments that are too large, or that the real one lacks, and can choose the wrong order."], "values": {"formation_energy_eV_per_atom": -0.368, "energy_above_hull_meV_per_atom": 95, "cohesive_energy_eV_per_atom": 5.02, "band_gap_eV": 0.0, "states_at_fermi_level_per_eV_per_atom": 0.82, "unenhanced_sommerfeld_coefficient_mJ_per_K2_per_mol_of_atoms": 1.94, "density_g_per_cm3": 6.88, "volume_Å3_per_atom": 17.83, "magnetic_order": "antiferromagnetic", "kind_of_order_is_decided_in_this_method": true, "net_moment_μB_per_formula_unit": 0.0, "formation_energy_with_spin_orbit_eV_per_atom": -0.37, "band_gap_with_spin_orbit_eV": 0.0, "states_at_fermi_level_with_spin_orbit_per_eV_per_atom": 0.84, "dimensions_of_bonding": 3, "is_polar": false, "nearest_neighbours_Å": {"Ti–Ir": 2.48, "Ti–Sn": 2.83, "Ti–Ti": 2.83}, "neighbours": {"Ti1": "2 Ir at 2.82 Å, 8 Ti at 2.83 to 3.27 Å and 2 Sn at 2.94 Å", "Ti2": "8 Ti (2 at 2.83, 4 at 2.87 and 2 at 3.01 Å), 4 Sn (2 at 3.01 and 2 at 3.15 Å) and 2 Ir at 3.26 Å", "Ti3": "1 Ir at 2.48 Å, 3 Sn (2 at 2.83 and 1 at 2.90 Å) and 7 Ti at 2.87 to 3.29 Å", "Ir": "12 Ti (4 at 2.48, 4 at 2.82 and 4 at 3.26 Å) [distorted cuboctahedron]", "Sn": "12 Ti at 2.83 to 3.15 Å [anticuboctahedron]"}, "lowest_mixture_of_other_formulas": [{"formula": "Ti3Sn", "space_group": "Pm-3n", "share_of_atoms": 0.727, "formation_energy_eV_per_atom": -0.344, "structure_is_by_analogy": true}, {"formula": "Ti2Ir", "space_group": "I4/mmm", "share_of_atoms": 0.273, "formation_energy_eV_per_atom": -0.781, "structure_is_by_analogy": true}], "energy_above_that_mixture_meV_per_atom": 95}, "structure": {"cell": {"a": 4.607, "b": 6.29, "c": 13.539}, "sites": [["Ti", "4g", 0, 0.2598, 0], ["Ti", "4i", 0, 0, 0.1705], ["Ti", "8l", 0, 0.2388, 0.363], ["Ir", "2b", 0, 0.5, 0.5], ["Sn", "4j", 0.5, 0, 0.3139]], "relaxed_in": "r²SCAN", "before_relaxation": {"source": "a calculated one from the Alexandria database", "space_group": "Immm", "cell": {"a": 4.611, "b": 6.283, "c": 13.566}, "sites": [["Ti", "4g", 0, 0.2545, 0], ["Ti", "4i", 0, 0, 0.1711], ["Ti", "8l", 0, 0.2396, 0.3611], ["Ir", "2b", 0, 0.5, 0.5], ["Sn", "4j", 0.5, 0, 0.3146]]}}, "run_times": {"relaxation_and_ground_state": ["The learned potential PET-MAD, first guess at the structure, which DFT may not use (11 atoms): 10 s on 4 vCPUs (Intel Xeon).", "r²SCAN single point (11 atoms, 48 k-points, spin-polarised): 2.6 min on 4 vCPUs (AMD EPYC).", "r²SCAN single point (22 atoms, 144 k-points, spin-polarised, light settings): 77 s on 16 vCPUs (AMD EPYC).", "r²SCAN relaxation, 3 runs (spin-polarised): from 29 s (11 atoms, 192 k-points, 6 steps) to 98 s (22 atoms, 96 k-points, 7 steps) on 16 vCPUs, summing to 2.6 min.", "r²SCAN single point (11 atoms, 240 k-points, light settings): 23 s on 4 vCPUs (Intel Xeon).", "r²SCAN single point, 20 runs (spin-polarised): from 9 s (11 atoms, 240 k-points, light settings) to 75 s (22 atoms, 120 k-points, light settings) on 16 vCPUs, summing to 13 min.", "r²SCAN single point with band energies (22 atoms, 240 k-points, bands at 138 k-points, spin-polarised): 66 s on 16 vCPUs (AMD EPYC).", "r²SCAN single point with density of states (22 atoms, 64 k-points, 512-point k-mesh for the density of states, spin-polarised): 40 s on 16 vCPUs (AMD EPYC).", "r²SCAN+SOC single point with density of states (22 atoms, 64 k-points, 512-point k-mesh for the density of states): 2.6 min on 16 vCPUs (AMD EPYC).", "Together these used 5.8 vCPU-hours."]}}